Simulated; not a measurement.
{"material": "amorphous SiO₂/largely crystalline HfO₂ with an oxide layer of 75% W and 25% Nb", "family": "dipole layers between amorphous silica and largely crystalline hafnia", "design": {"dopant": "W", "codopant": "Nb", "share": 25}, "added_cations_1e14_per_cm2": {"Nb": 1.81, "W": 5.44}, "method": "Learned potentials made this structure. NEP89 quenched the two films, and PET-MAD relaxed them, and then, with every mass set to 25 u, melted the middle of the stack at 5000 K, held it at 3200 K for 4.5 ps, cooled it to 1400 K in 9 ps and then to 100 K, and relaxed it. r²SCAN at 500 eV (PAW, Γ point, dipole correction) then relaxed it for up to 12 steps, towards 0.12 eV/Å. Atoms tagged 0 stayed where the potentials put them, and those tagged 2 moved as one body. The undoped stacks' and crystalline oxides' values were calculated beforehand in the DFT code, with the same PAW files. A threshold shift is the vacuum step of a blank, which is the same stack with a layer of HfO₂, less this stack's.", "check_against_measurements": "This method missed its check: for six elements, differences between mean shifts were 0.32 V off, where 0.25 was allowed and predicting no change gives 0.44. That supports a large change's direction, and not its size. The other quantities are unchecked. No measured shift was compared for Nb. No measured shift was compared for W.", "limits": "There is no silicon channel, gate metal or fixed charge, and the layer was put at the interface by hand. The potentials have no explicit long-range electrostatics. PET-MAD's energies favour large dipoles more than r²SCAN's do, so it probably exaggerates differences between layers. The slab's free faces can set its gap. The melt's height is fixed by an assumed volume for each oxide, which the added thickness mostly repeats.", "note": "This is one small glass. Its step scatters from glass to glass by 0.6 to 1.2 V, depending on the layer, so only the mean of many is a prediction. A state's shares are as the DFT code divides it among the atoms, and another division would give other shares.", "zero_of_the_shifts": "The blank only adds HfO₂ to HfO₂, which should shift nothing, yet its vacuum step lies 0.26 ± 0.05 V from that of the stack with no layer, for an unknown cause. So the zero of these shifts is unsure by about that much, and those from the blank were mostly more negative than the measured ones. This layer's mean shift is negative from the blank and positive from the stack with no layer, so the calculation doesn't show which way it moves a threshold.", "threshold_shift_of_all_cells_V": {"mean": -0.154, "standard_error": 0.077, "cells": 127, "mean_from_the_stack_with_no_layer": 0.11}, "r2SCAN": {"vacuum_step_hafnia_less_silica_eV": -2.524, "slab_gap_eV": 1.05, "highest_filled_state_shares": {"O": 0.95, "Si": 0.05, "Hf": 0.0, "W": 0.0, "Nb": 0.0}, "lowest_empty_state_shares": {"O": 0.38, "Si": 0.0, "Hf": 0.06, "W": 0.52, "Nb": 0.03}, "threshold_shift_V": 0.939, "largest_force_left_eV_per_angstrom": 0.119, "dopants": {"Nb": {"effective_coordination_number": 4.75, "oxygen_bond_angstrom": 1.909, "share_of_its_oxygens_on_Si": 0.4, "share_of_its_oxygens_on_Hf": 0.1}, "W": {"effective_coordination_number": 4.82, "oxygen_bond_angstrom": 1.85, "share_of_its_oxygens_on_Si": 0.1, "share_of_its_oxygens_on_Hf": 0.6}}, "Si_O_Si_bridges": 45, "oxygens_on_one_Si": 7, "O_O_bonds": 0}, "structure_from_the_learned_potentials": {"cell_angstrom": [10.5, 10.5, 31.0], "elements": "O O Si O O O O Si O O O Si O O O Si O Si Si O O O O O O O Si O Si Si O O O Si O O Si O Si O Si O O O O Si O O Si O Si O O O O Si O O Si O O Si Si O O Si Si O Si Si O O O Hf O Hf O Hf Hf Hf Hf Hf O O O O O Hf O O O O O O O Hf O Hf O Hf O Hf O O Hf O Hf O Hf O O O Hf O O O O Hf O O O O O Hf O Hf Hf O O O Hf O Hf O O O O Hf O Hf O O O O O O O O O W Nb O O O O O O O O O O W O O O W W O O W O O Nb W O", "tags": "0111011001111001111101001101100101010000011001100000110001111011000011011112221212222212111212112221222111221211112221221212112112111111222221211111111111111111111111111111111", "positions_angstrom": [[8.967, 6.445, 8.452], [5.304, 9.545, 10.942], [0.471, 3.842, 13.858], [4.875, 6.717, 10.077], [9.405, 0.626, 8.338], [8.618, 6.366, 12.541], [9.513, 4.496, 10.556], [9.169, 3.607, 6.583], [5.308, 5.463, 5.624], [4.502, 4.281, 14.471], [7.513, 8.738, 12.623], [7.419, 7.285, 11.943], [2.834, 9.459, 9.961], [7.286, 8.563, 8.215], [1.901, 3.538, 7.865], [10.373, 3.126, 10.92], [7.336, 0.523, 9.943], [2.012, 4.32, 9.252], [9.031, 0.286, 9.934], [3.597, 7.917, 12.033], [4.008, 9.13, 7.704], [3.606, 4.672, 9.393], [6.119, 5.39, 8.056], [0.86, 5.498, 9.125], [0.442, 10.248, 17.044], [4.734, 1.01, 14.057], [3.455, 10.267, 8.7], [7.368, 0.62, 13.619], [3.716, 9.35, 11.308], [6.698, 5.622, 6.505], [3.082, 10.198, 5.542], [9.236, 10.477, 11.652], [2.336, 0.606, 7.876], [8.402, 10.064, 12.895], [7.866, 4.524, 6.158], [10.458, 3.082, 12.569], [9.377, 0.523, 6.711], [7.292, 7.122, 6.149], [1.704, 3.716, 6.262], [3.676, 7.601, 5.409], [1.979, 0.696, 6.281], [3.25, 0.12, 12.206], [5.982, 6.699, 12.417], [3.804, 6.419, 7.589], [4.608, 0.813, 9.222], [3.414, 4.232, 13.245], [5.45, 1.558, 11.548], [8.884, 2.026, 6.258], [8.414, 7.812, 9.126], [9.402, 3.874, 8.168], [4.685, 5.792, 8.78], [0.396, 0.261, 6.133], [1.443, 3.381, 10.455], [1.929, 4.509, 13.802], [2.661, 4.949, 5.699], [9.754, 5.168, 9.073], [0.123, 4.007, 5.9], [9.972, 5.029, 14.381], [4.197, 1.374, 12.553], [3.789, 5.327, 12.147], [7.57, 7.214, 10.376], [7.172, 8.71, 6.581], [8.573, 5.753, 14.01], [9.748, 1.81, 10.323], [8.358, 9.813, 6.212], [4.127, 9.036, 6.088], [3.829, 6.07, 6.006], [2.122, 2.226, 5.705], [4.557, 6.655, 11.663], [5.798, 0.496, 10.333], [5.762, 9.239, 5.915], [9.321, 9.044, 9.661], [0.433, 4.309, 21.877], [6.547, 0.718, 18.173], [6.271, 9.172, 15.082], [3.91, 9.434, 24.056], [0.409, 5.552, 25.536], [2.157, 1.597, 25.16], [3.891, 8.864, 19.988], [7.406, 4.19, 24.066], [5.657, 5.783, 21.508], [2.158, 6.849, 25.164], [9.148, 5.6, 23.585], [7.41, 7.997, 25.591], [9.146, 0.349, 23.573], [0.408, 7.995, 25.587], [5.296, 7.698, 20.994], [0.408, 4.186, 24.062], [9.354, 8.78, 20.256], [5.573, 2.38, 19.792], [7.774, 2.233, 18.498], [5.661, 8.319, 23.776], [6.196, 6.058, 16.263], [2.157, 5.599, 23.581], [0.25, 7.099, 22.219], [0.853, 8.153, 20.737], [7.406, 2.744, 25.589], [7.408, 9.436, 24.057], [9.154, 3.073, 23.773], [9.572, 5.767, 21.466], [9.157, 8.319, 23.773], [0.407, 9.434, 24.058], [7.402, 0.302, 25.531], [2.28, 2.09, 19.981], [7.146, 8.387, 20.251], [0.451, 9.768, 21.995], [9.154, 1.599, 25.159], [5.656, 3.073, 23.775], [2.162, 0.747, 21.547], [5.659, 5.601, 23.583], [2.621, 7.279, 20.015], [6.156, 7.372, 18.618], [0.62, 3.255, 20.15], [5.309, 3.989, 17.255], [3.909, 0.3, 25.53], [2.16, 3.07, 23.77], [0.408, 2.743, 25.582], [9.229, 0.326, 21.384], [5.655, 0.35, 23.571], [3.908, 7.994, 25.587], [7.345, 9.681, 21.849], [2.158, 8.32, 23.772], [3.971, 1.877, 21.75], [5.66, 6.848, 25.169], [9.14, 3.883, 20.186], [3.821, 3.428, 20.298], [5.656, 1.595, 25.16], [7.057, 4.795, 18.909], [2.129, 9.81, 20.194], [0.4, 0.302, 25.529], [5.653, 0.81, 21.511], [9.881, 0.595, 19.359], [1.71, 6.241, 18.445], [7.671, 0.201, 16.429], [0.119, 6.237, 19.78], [0.265, 1.712, 21.492], [7.405, 5.553, 25.547], [9.157, 6.85, 25.169], [3.905, 2.742, 25.589], [3.908, 4.186, 24.064], [2.155, 0.347, 23.577], [3.996, 9.845, 21.853], [3.908, 5.552, 25.538], [8.368, 6.997, 15.026], [4.066, 4.508, 21.942], [5.568, 10.165, 19.755], [3.726, 6.244, 17.675], [2.665, 9.814, 15.298], [6.99, 4.181, 21.652], [7.421, 3.369, 19.897], [8.089, 8.783, 15.48], [0.373, 2.896, 15.223], [8.386, 4.092, 16.558], [3.429, 9.272, 17.972], [2.171, 4.475, 19.358], [4.855, 5.152, 19.719], [3.385, 2.742, 12.654], [8.938, 8.427, 17.136], [7.607, 1.624, 21.138], [9.255, 9.588, 14.27], [0.447, 5.332, 17.047], [5.428, 5.83, 17.935], [7.669, 6.648, 21.115], [7.335, 4.743, 14.15], [10.486, 2.908, 18.116], [9.762, 9.564, 18.386], [10.1, 3.822, 16.657], [0.659, 8.376, 18.621], [1.792, 7.495, 16.546], [6.169, 0.624, 15.122], [7.793, 9.771, 18.81], [5.186, 0.643, 16.718], [6.072, 4.224, 15.481], [2.067, 9.228, 16.774], [6.618, 2.411, 15.393]]}, "structure_after_r2SCAN": {"cell_angstrom": [10.5, 10.5, 31.0], "elements": "O O Si O O O O Si O O O Si O O O Si O Si Si O O O O O O O Si O Si Si O O O Si O O Si O Si O Si O O O O Si O O Si O Si O O O O Si O O Si O O Si Si O O Si Si O Si Si O O O Hf O Hf O Hf Hf Hf Hf Hf O O O O O Hf O O O O O O O Hf O Hf O Hf O Hf O O Hf O Hf O Hf O O O Hf O O O O Hf O O O O O Hf O Hf Hf O O O Hf O Hf O O O O Hf O Hf O O O O O O O O O W Nb O O O O O O O O O O W O O O W W O O W O O Nb W O", "tags": "0111011001111001111101001101100101010000011001100000110001111011000011011112221212222212111212112221222111221211112221221212112112111111222221211111111111111111111111111111111", "positions_angstrom": [[8.967, 6.445, 8.452], [5.302, 9.487, 10.891], [0.531, 3.868, 13.92], [4.932, 6.66, 10.109], [9.405, 0.626, 8.338], [8.594, 6.497, 12.784], [9.516, 4.532, 10.576], [9.169, 3.607, 6.583], [5.308, 5.463, 5.624], [4.554, 4.301, 14.684], [7.504, 8.852, 12.59], [7.443, 7.347, 12.009], [2.828, 9.508, 10.0], [7.286, 8.563, 8.215], [1.901, 3.538, 7.865], [10.368, 3.155, 10.953], [7.349, 0.487, 9.958], [2.004, 4.318, 9.253], [9.045, 0.29, 9.92], [3.586, 7.846, 12.003], [4.008, 9.13, 7.704], [3.59, 4.69, 9.407], [6.119, 5.39, 8.056], [0.86, 5.498, 9.125], [1.246, 10.267, 17.764], [4.998, 0.878, 14.158], [3.455, 10.267, 8.7], [7.654, 0.67, 13.743], [3.732, 9.303, 11.321], [6.698, 5.622, 6.505], [3.082, 10.198, 5.542], [9.345, 10.457, 11.619], [2.336, 0.606, 7.876], [8.525, 10.062, 12.87], [7.866, 4.524, 6.158], [10.484, 3.133, 12.622], [9.377, 0.523, 6.711], [7.292, 7.122, 6.149], [1.704, 3.716, 6.262], [3.676, 7.601, 5.409], [1.979, 0.696, 6.281], [3.374, 0.024, 12.348], [6.005, 6.767, 12.47], [3.804, 6.419, 7.589], [4.608, 0.813, 9.222], [3.534, 4.185, 13.378], [5.522, 1.455, 11.604], [8.884, 2.026, 6.258], [8.414, 7.812, 9.126], [9.402, 3.874, 8.168], [4.685, 5.792, 8.78], [0.396, 0.261, 6.133], [1.44, 3.394, 10.478], [2.024, 4.469, 13.846], [2.661, 4.949, 5.699], [9.754, 5.168, 9.073], [0.123, 4.007, 5.9], [10.097, 5.094, 14.431], [4.342, 1.265, 12.679], [3.95, 5.239, 12.253], [7.665, 7.208, 10.45], [7.172, 8.71, 6.581], [8.686, 5.848, 14.236], [9.706, 1.857, 10.355], [8.358, 9.813, 6.212], [4.127, 9.036, 6.088], [3.829, 6.07, 6.006], [2.122, 2.226, 5.705], [4.602, 6.61, 11.692], [5.805, 0.45, 10.317], [5.762, 9.239, 5.915], [9.329, 9.044, 9.637], [0.784, 4.095, 22.237], [6.974, 0.337, 18.284], [6.697, 9.224, 15.25], [4.322, 9.299, 24.471], [0.82, 5.418, 25.95], [2.569, 1.462, 25.574], [4.31, 8.69, 20.405], [7.817, 4.055, 24.481], [6.103, 5.642, 21.903], [2.57, 6.714, 25.579], [9.56, 5.465, 23.999], [7.822, 7.862, 26.005], [9.558, 0.214, 23.987], [0.82, 7.86, 26.001], [5.722, 7.557, 21.41], [0.819, 4.052, 24.476], [9.716, 8.769, 20.65], [5.937, 2.382, 20.485], [7.909, 1.939, 18.897], [6.072, 8.184, 24.19], [6.403, 5.958, 16.608], [2.568, 5.464, 23.995], [0.576, 6.918, 22.588], [1.21, 7.978, 21.134], [7.817, 2.61, 26.003], [7.819, 9.301, 24.471], [9.566, 2.938, 24.187], [9.929, 5.542, 21.854], [9.569, 8.184, 24.187], [0.818, 9.3, 24.472], [7.814, 0.168, 25.945], [2.682, 1.924, 20.391], [7.564, 8.262, 20.612], [0.861, 9.598, 22.411], [9.565, 1.464, 25.573], [6.068, 2.938, 24.189], [2.555, 0.577, 21.942], [6.071, 5.466, 23.997], [2.983, 7.148, 20.398], [6.527, 7.152, 19.032], [0.995, 3.05, 20.463], [5.601, 3.843, 17.523], [4.321, 0.165, 25.944], [2.571, 2.935, 24.184], [0.82, 2.608, 25.996], [9.631, 0.18, 21.819], [6.067, 0.215, 23.985], [4.32, 7.859, 26.001], [7.742, 9.542, 22.248], [2.57, 8.185, 24.187], [4.308, 1.714, 22.227], [6.071, 6.714, 25.583], [9.519, 3.62, 20.427], [4.148, 3.334, 20.801], [6.067, 1.46, 25.574], [7.359, 4.554, 19.297], [2.52, 9.634, 20.572], [0.811, 0.167, 25.944], [6.037, 0.689, 21.914], [10.131, 0.498, 19.683], [2.061, 6.09, 18.827], [8.079, 0.213, 16.57], [0.467, 6.041, 20.176], [0.661, 1.526, 21.843], [7.816, 5.418, 25.961], [9.568, 6.715, 25.583], [4.316, 2.607, 26.003], [4.32, 4.051, 24.478], [2.566, 0.212, 23.991], [4.417, 9.703, 22.231], [4.319, 5.417, 25.953], [8.613, 7.032, 15.361], [4.482, 4.406, 22.405], [6.076, 10.027, 20.122], [4.078, 6.054, 18.138], [3.234, 9.738, 15.722], [7.534, 4.11, 22.077], [7.772, 3.14, 20.299], [8.57, 8.886, 15.601], [0.516, 2.915, 15.3], [8.886, 4.021, 17.006], [4.107, 9.182, 18.401], [2.51, 4.33, 19.78], [5.205, 5.009, 20.164], [3.579, 2.654, 12.893], [9.837, 8.842, 17.011], [8.03, 1.494, 21.578], [9.49, 9.499, 14.138], [0.96, 5.186, 17.302], [5.786, 5.631, 18.328], [8.085, 6.543, 21.459], [7.457, 4.829, 14.484], [11.012, 2.708, 18.359], [10.226, 9.468, 18.73], [10.564, 3.683, 16.945], [0.904, 8.111, 19.026], [2.289, 7.485, 17.05], [6.448, 0.633, 15.222], [8.222, 9.297, 18.837], [5.58, 0.588, 16.898], [6.133, 4.208, 15.684], [2.699, 9.194, 17.238], [6.827, 2.436, 15.509]]}, "run_times": ["melt and quench of 2 cells with the learned potential PET-MAD, 64 runs (175 atoms): 2,221 to 6,387 s each on 4 vCPUs (AMD EPYC, Intel Xeon).", "r²SCAN relaxation, 128 runs (175 atoms): 112 to 1,471 s each on 16 vCPUs (AMD EPYC, Intel Xeon).", "HSE06 single point, 4 runs (175 atoms): 628 to 1,194 s each on 16 vCPUs (AMD EPYC, Intel Xeon)."]}